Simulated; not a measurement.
{"subject": "A step of wet etching: the Ge–O bond of Ge(OH)₃–OGe(OH)₃, attacked in water by HBr, with 3 further water molecules", "context": "The cluster is a free molecule that stands for one site of GeO₂, with no lattice to hold it. The etchant is met in hydrobromic acid. Clusters and etchants are crossed systematically, so this needn't be a workable etch, and one step's rate isn't a film's etch rate.", "cluster_smiles": "[OH][Ge]([OH])([OH])[O:2][Ge:1]([OH])([OH])[OH]", "etchant_smiles": "[BrH:3]", "numbered_atoms": "1 is the centre, 2 leaves it, and 3 or an atom like it attacks. Protons on N, O, S and halogens are free to move, so the names are of the starting forms.", "total_charge": 0, "method": {"search": "A learned potential (OrbMol-v2), with a correction for the solvent that we fitted to DFT, searched at random for the complexes, intermediates and saddles, with protons passing directly or by way of the other molecules. It kept only paths on which the named etchant breaks the named bond, though a water may bind the centre too, and which leave the cluster's other bonds whole. So an attack by another of the molecules, on another bond or on a capping group may be faster. Most of that search ran on a quicker network that we taught to copy the potential, which then refined the lowest. All structures are closed shells, so no path by way of radicals, or of the solid's own electrons and holes, was searched.", "structures_and_vibrations": "B3LYP-D4 in PySCF, in a C-PCM continuum of water with SMD's radii (but at least 2 Å for metals), then converged the lowest candidates, followed each saddle downhill to both its ends by relaxations in short steps, and gave the vibrations, by differences of its forces. Its basis is def2-SVP on H to F, and def2-TZVP on heavier atoms without the main groups' f functions, with diffuse functions on N, chalcogens and halogens. Every structure, vibration and energy here is from DFT or beyond. ", "energies": "Final energies are single points by PySCF, in the def2-TZVPD basis with density fitting, in SMD's continuum of water at 25 °C, with SMD18's radii for Br and I and at least 2 Å for each metal. Elements past Kr have def2's scalar-relativistic core potentials, and there is no other relativity, no spin–orbit coupling and no counterpoise correction. The second continuum is C-PCM, with 1.2 times the van der Waals radii (1.32 Å for H, and at least 2.4 Å for metals) and no surface tensions. The values in a vacuum are on the same structures. There most ions with two or more negative charges don't bind their last electrons, which only the basis holds in. CCSD(T) is a composite estimate of its basis limit in a vacuum, with ωB97M-V's solvation energy added: Hartree–Fock in quadruple zeta, MP2's correlation extrapolated from triple and quadruple zeta (both by PySCF), and Psi4's DLPNO-CCSD(T) less its local MP2 in triple zeta, with its normal cut-offs, but for a tight one on pairs and looser ones on triples. The bases are jun-cc-pV(n+d)Z for H, B to F and Al to Cl, cc-pwCVnZ for the d block, and aug-cc-pwCVnZ less its highest diffuse shell for the heavier p block, with core potentials from Cu on. The d block's outer cores and the heavier p block's d shells are correlated, and other cores are frozen. On 14 small reactions of ours, the local approximation was 0.014 eV (0.6% of their mean size) from canonical CCSD(T) on average, and at most 0.04 eV (3%), and bound every complex a little too weakly.", "charges_and_bond_orders": "Charges, Wiberg's bond orders (both in intrinsic atomic orbitals) and frontier levels are ωB97M-V's in SMD. Atoms are numbered by their lines in that point's own structure, and angles are in degrees.", "free_energies": "A free energy adds to each method's energy the zero-point and thermal terms of a rigid rotor and harmonic oscillator, with Grimme's free-rotor entropy for soft modes, at 1 mol/L. Each state is the lowest arrangement that was found for it, with no symmetry number or entropy of conformers, so values are for one bond. Changes of conformer and of hydrogen bonds, the moves of protons away from an intermediate's centre or within the reactants' and products' complexes, and a metal's uptake of water are all taken to be fast.", "barriers_and_rates": "The barrier is the largest rise in free energy along the path, from the separate reactants, their complex, or any intermediate that is reached before that rise's top. B3LYP-D4, with estimated thermal terms, judges which minima off the path are so reached. But where such a minimum seemed deep enough to raise the barrier, and its way in lay within about 30 kJ/mol of that top, ωB97M-V at 25 °C settles it for all methods. Every method's barrier is along the path that is lowest by ωB97M-V, which needn't be its own lowest. Rates are Eyring's, with no tunnelling or recrossing. The continuum is that of pure water at 25 °C at every temperature, which is a rough stand-in for a hot or concentrated bath, and its own entropy is counted in the energy. Bringing molecules together costs a gas's entropy here, so a barrier from the separate reactants probably grows too fast with temperature, by roughly 15 kJ/mol in 100 K, and these rates give no reliable activation energy."}, "known_errors": "These calculations missed their check against measurements, in every method. On 31 measured rates of molecules in water, ωB97M-V's barriers are 13 kJ/mol (17%) off on average, which is over a hundredfold in rate. It orders 49 of 53 clearly different pairs of molecules' rates rightly, but its differences are about as far off as the measured ones are large. Against 19 etch rates of Si, Ge and their compounds, each taken as one site's barrier, it's 27 kJ/mol (30%) off, and orders only 16 of 21 clear pairs rightly, so it doesn't predict selectivities. Its 22 activation energies are 30 kJ/mol (51%) too low on average. No molecule tested an oxidation, fluoride's attack on Si, or any bond of Si or Ge but Si–O, and nothing tested HfO₂, ZrO₂, a low-k film or any III–V compound but AlN. In our own tests, three new searches in place of the one, with an earlier and less thorough way of following them up, moved 102 barriers by 4 kJ/mol (6%) on average, 13 of them by over 10, and by at most 26. Converging and vibrating the structures again in a triple-zeta basis on every atom moved 21 smaller cases' barriers by 1.2 kJ/mol (1.4%) on average, and by at most 4. The forces leave out the grid's response. Adding it, on a finer grid, moved 34 structures' free energies by 0.3 kJ/mol on average (0.4% of a typical barrier), and by at most 3.", "separate_reactants": {"about": "The zero of every level is the cluster alone at 1 mol/L, and the etchant together with its waters at 1 mol/L, each in the continuum. That leaves out the coming together of Br⁻ and H₃O⁺ from a dilute bath, whose free energy is +25 kJ/mol by ωB97M-V at 1 mol/L, from three waters round each.", "cluster": {"centre": "Ge6", "centre's_charge": 1.8, "centre's_neighbours": [{"atoms": "Ge6–O5", "group": "O(Ge), which leaves", "length_ang": 1.78, "bond_order": 0.73, "charge": -0.94, "hydrogen_bonds_accepted": 0}, {"atoms": "Ge6–O7", "group": "OH", "length_ang": 1.769, "bond_order": 0.79, "charge": -0.87, "hydrogen_bonds_accepted": 0, "angle_from_the_leaving_atom": 110}, {"atoms": "Ge6–O8", "group": "OH", "length_ang": 1.774, "bond_order": 0.78, "charge": -0.88, "hydrogen_bonds_accepted": 0, "angle_from_the_leaving_atom": 110}, {"atoms": "Ge6–O9", "group": "OH", "length_ang": 1.768, "bond_order": 0.79, "charge": -0.87, "hydrogen_bonds_accepted": 0, "angle_from_the_leaving_atom": 111}], "highest_filled_eV": -11.494, "lowest_empty_eV": 0.254}, "etchant_with_its_waters": {"molecules": "Br⁻ + H₃O⁺ + 2 H₂O", "highest_filled_eV": -9.061}}, "mechanism": "associative: the centre takes a new group, and the bond breaks afterwards", "lowest_path_found": [{"point": "the reactants' complex", "molecules": "Ge₂H₆O₇ + Br⁻ + H₃O⁺ + 2 H₂O", "free_energy_at_25_C_kJ_per_mol": {"ωB97M-V": 1.8, "PBE0-D3(BJ)": -6.1, "r²SCAN-D4": -4.5, "LC-ωPBE-D3(BJ)": 0.6, "ωB97M-V in C-PCM": 4.6}, "energy_without_thermal_terms_by_ωB97M-V_kJ_per_mol": -63.8, "centre": "Ge6", "centre's_charge": 1.79, "centre's_neighbours": [{"atoms": "Ge6–O5", "group": "O(Ge), which leaves", "length_ang": 1.773, "bond_order": 0.74, "charge": -0.94, "hydrogen_bonds_accepted": 0}, {"atoms": "Ge6–O7", "group": "OH", "length_ang": 1.788, "bond_order": 0.72, "charge": -0.83, "hydrogen_bonds_accepted": 1, "angle_from_the_leaving_atom": 109}, {"atoms": "Ge6–O8", "group": "OH", "length_ang": 1.759, "bond_order": 0.82, "charge": -0.87, "hydrogen_bonds_accepted": 0, "angle_from_the_leaving_atom": 114}, {"atoms": "Ge6–O9", "group": "OH", "length_ang": 1.767, "bond_order": 0.8, "charge": -0.86, "hydrogen_bonds_accepted": 0, "angle_from_the_leaving_atom": 109}]}, {"point": "saddle 1", "what": "Between the two ends of its descents, Ge6–Br10 forms.", "unstable_mode_per_cm": "42i", "that_mode_mostly_changes": ["Ge6–Br10"], "free_energy_at_25_C_kJ_per_mol": {"ωB97M-V": 30.9, "PBE0-D3(BJ)": 32.4, "r²SCAN-D4": 28.8, "LC-ωPBE-D3(BJ)": 36.4, "ωB97M-V in C-PCM": 35.4}, "energy_without_thermal_terms_by_ωB97M-V_kJ_per_mol": -41.2, "centre": "Ge6", "centre's_charge": 1.7, "centre's_neighbours": [{"atoms": "Ge6–O5", "group": "O(Ge), which leaves", "length_ang": 1.806, "bond_order": 0.66, "charge": -0.91, "hydrogen_bonds_accepted": 1}, {"atoms": "Ge6–O7", "group": "OH", "length_ang": 1.778, "bond_order": 0.77, "charge": -0.86, "hydrogen_bonds_accepted": 0, "angle_from_the_leaving_atom": 100}, {"atoms": "Ge6–O8", "group": "OH", "length_ang": 1.79, "bond_order": 0.73, "charge": -0.83, "hydrogen_bonds_accepted": 1, "angle_from_the_leaving_atom": 99}, {"atoms": "Ge6–O9", "group": "OH", "length_ang": 1.777, "bond_order": 0.78, "charge": -0.86, "hydrogen_bonds_accepted": 0, "angle_from_the_leaving_atom": 98}, {"atoms": "Ge6–Br10", "group": "Br", "length_ang": 3.056, "bond_order": 0.22, "charge": -0.76, "hydrogen_bonds_accepted": 0, "angle_from_the_leaving_atom": 179}]}, {"point": "intermediate 1", "what": "an adduct", "molecules": "Ge₂H₆O₇Br⁻ + H₃O⁺ + 2 H₂O", "free_energy_at_25_C_kJ_per_mol": {"ωB97M-V": 23.1, "PBE0-D3(BJ)": 20.9, "r²SCAN-D4": 16.7, "LC-ωPBE-D3(BJ)": 27.1, "ωB97M-V in C-PCM": 17.0}, "energy_without_thermal_terms_by_ωB97M-V_kJ_per_mol": -48.4, "centre": "Ge6", "centre's_charge": 1.63, "centre's_neighbours": [{"atoms": "Ge6–O5", "group": "O(Ge), which leaves", "length_ang": 1.834, "bond_order": 0.61, "charge": -0.93, "hydrogen_bonds_accepted": 1}, {"atoms": "Ge6–O7", "group": "OH", "length_ang": 1.798, "bond_order": 0.73, "charge": -0.84, "hydrogen_bonds_accepted": 1, "angle_from_the_leaving_atom": 95}, {"atoms": "Ge6–O8", "group": "OH", "length_ang": 1.811, "bond_order": 0.69, "charge": -0.81, "hydrogen_bonds_accepted": 1, "angle_from_the_leaving_atom": 94}, {"atoms": "Ge6–O9", "group": "OH", "length_ang": 1.787, "bond_order": 0.76, "charge": -0.86, "hydrogen_bonds_accepted": 0, "angle_from_the_leaving_atom": 93}, {"atoms": "Ge6–Br10", "group": "Br", "length_ang": 2.74, "bond_order": 0.42, "charge": -0.62, "hydrogen_bonds_accepted": 0, "angle_from_the_leaving_atom": 179}]}, {"point": "saddle 2", "what": "Between the two ends of its descents, H20 moves from O11 to O5.", "unstable_mode_per_cm": "505i", "that_mode_mostly_changes": ["O11–H20", "O5–H20"], "free_energy_at_25_C_kJ_per_mol": {"ωB97M-V": 20.7, "PBE0-D3(BJ)": 18.8, "r²SCAN-D4": 12.4, "LC-ωPBE-D3(BJ)": 23.6, "ωB97M-V in C-PCM": 12.1}, "energy_without_thermal_terms_by_ωB97M-V_kJ_per_mol": -38.0, "note": "By ωB97M-V, with the thermal terms, it lies under a neighbouring minimum, and so is no barrier from that side.", "centre": "Ge6", "centre's_charge": 1.59, "centre's_neighbours": [{"atoms": "Ge6–O5", "group": "OH(Ge), which leaves", "length_ang": 1.91, "bond_order": 0.49, "charge": -0.84, "hydrogen_bonds_accepted": 0}, {"atoms": "Ge6–O7", "group": "OH", "length_ang": 1.799, "bond_order": 0.73, "charge": -0.84, "hydrogen_bonds_accepted": 1, "angle_from_the_leaving_atom": 88}, {"atoms": "Ge6–O8", "group": "OH", "length_ang": 1.804, "bond_order": 0.71, "charge": -0.83, "hydrogen_bonds_accepted": 1, "angle_from_the_leaving_atom": 89}, {"atoms": "Ge6–O9", "group": "OH", "length_ang": 1.791, "bond_order": 0.76, "charge": -0.86, "hydrogen_bonds_accepted": 0, "angle_from_the_leaving_atom": 89}, {"atoms": "Ge6–Br10", "group": "Br", "length_ang": 2.584, "bond_order": 0.56, "charge": -0.53, "hydrogen_bonds_accepted": 0, "angle_from_the_leaving_atom": 179}], "other_changing_bonds": [{"atoms": "O5–H20", "length_ang": 1.195, "bond_order": 0.42}, {"atoms": "O11–H20", "length_ang": 1.217, "bond_order": 0.41}]}, {"point": "intermediate 2", "what": "an adduct", "molecules": "Ge₂H₇O₇Br + 3 H₂O", "free_energy_at_25_C_kJ_per_mol": {"ωB97M-V": 19.6, "PBE0-D3(BJ)": 23.6, "r²SCAN-D4": 17.7, "LC-ωPBE-D3(BJ)": 27.2, "ωB97M-V in C-PCM": 9.8}, "energy_without_thermal_terms_by_ωB97M-V_kJ_per_mol": -49.8, "centre": "Ge6", "centre's_charge": 1.58, "centre's_neighbours": [{"atoms": "Ge6–O5", "group": "OH(Ge), which leaves", "length_ang": 1.961, "bond_order": 0.42, "charge": -0.79, "hydrogen_bonds_accepted": 0}, {"atoms": "Ge6–O7", "group": "OH", "length_ang": 1.796, "bond_order": 0.73, "charge": -0.84, "hydrogen_bonds_accepted": 0, "angle_from_the_leaving_atom": 84}, {"atoms": "Ge6–O8", "group": "OH", "length_ang": 1.803, "bond_order": 0.71, "charge": -0.83, "hydrogen_bonds_accepted": 1, "angle_from_the_leaving_atom": 87}, {"atoms": "Ge6–O9", "group": "OH", "length_ang": 1.79, "bond_order": 0.76, "charge": -0.86, "hydrogen_bonds_accepted": 0, "angle_from_the_leaving_atom": 87}, {"atoms": "Ge6–Br10", "group": "Br", "length_ang": 2.521, "bond_order": 0.63, "charge": -0.48, "hydrogen_bonds_accepted": 0, "angle_from_the_leaving_atom": 178}]}, {"point": "saddle 3", "what": "Between the two ends of its descents, Ge6–O5 breaks.", "unstable_mode_per_cm": "77i", "that_mode_mostly_changes": ["O5–Ge6"], "free_energy_at_25_C_kJ_per_mol": {"ωB97M-V": 35.6, "PBE0-D3(BJ)": 38.9, "r²SCAN-D4": 35.5, "LC-ωPBE-D3(BJ)": 43.9, "ωB97M-V in C-PCM": 31.9}, "energy_without_thermal_terms_by_ωB97M-V_kJ_per_mol": -36.5, "centre": "Ge6", "centre's_charge": 1.55, "centre's_neighbours": [{"atoms": "Ge6–O5", "group": "OH(Ge), which leaves", "length_ang": 2.362, "bond_order": 0.2, "charge": -0.83, "hydrogen_bonds_accepted": 0}, {"atoms": "Ge6–O7", "group": "OH", "length_ang": 1.773, "bond_order": 0.79, "charge": -0.86, "hydrogen_bonds_accepted": 0, "angle_from_the_leaving_atom": 86}, {"atoms": "Ge6–O8", "group": "OH", "length_ang": 1.798, "bond_order": 0.72, "charge": -0.82, "hydrogen_bonds_accepted": 1, "angle_from_the_leaving_atom": 80}, {"atoms": "Ge6–O9", "group": "OH", "length_ang": 1.782, "bond_order": 0.78, "charge": -0.86, "hydrogen_bonds_accepted": 0, "angle_from_the_leaving_atom": 79}, {"atoms": "Ge6–Br10", "group": "Br", "length_ang": 2.391, "bond_order": 0.79, "charge": -0.37, "hydrogen_bonds_accepted": 0, "angle_from_the_leaving_atom": 174}]}, {"point": "the products' complex", "molecules": "GeH₄O₄ + GeH₃O₃Br + 3 H₂O", "free_energy_at_25_C_kJ_per_mol": {"ωB97M-V": 19.4, "PBE0-D3(BJ)": 16.3, "r²SCAN-D4": 17.0, "LC-ωPBE-D3(BJ)": 23.7, "ωB97M-V in C-PCM": 27.7}, "energy_without_thermal_terms_by_ωB97M-V_kJ_per_mol": -56.0, "centre": "Ge6", "centre's_charge": 1.54, "centre's_neighbours": [{"atoms": "Ge6–O5", "group": "OH(Ge), which leaves", "length_ang": 3.71, "bond_order": 0, "charge": -0.86, "hydrogen_bonds_accepted": 1}, {"atoms": "Ge6–O7", "group": "OH", "length_ang": 1.78, "bond_order": 0.77, "charge": -0.85, "hydrogen_bonds_accepted": 1}, {"atoms": "Ge6–O8", "group": "OH", "length_ang": 1.779, "bond_order": 0.76, "charge": -0.84, "hydrogen_bonds_accepted": 1}, {"atoms": "Ge6–O9", "group": "OH", "length_ang": 1.768, "bond_order": 0.81, "charge": -0.87, "hydrogen_bonds_accepted": 0}, {"atoms": "Ge6–Br10", "group": "Br", "length_ang": 2.308, "bond_order": 0.93, "charge": -0.26, "hydrogen_bonds_accepted": 0}]}], "barrier": {"at_25_C_kJ_per_mol": {"ωB97M-V": 35.6, "PBE0-D3(BJ)": 45.1, "r²SCAN-D4": 40.0, "LC-ωPBE-D3(BJ)": 43.9, "ωB97M-V in C-PCM": 35.4}, "range_over_the_methods_kJ_per_mol": 9.7, "that_range_as_percent_of_ωB97M-V's_barrier": 27, "by_ωB97M-V_it_runs": "from the separate reactants to saddle 3", "its_parts_by_ωB97M-V_kJ_per_mol": {"energy_in_a_vacuum": -130.7, "the_continuum": 94.2, "zero_point_energy": 12.2, "thermal_enthalpy": -1.3, "minus_T_times_entropy": 61.2}, "the_same_rise_by_the_structures'_B3LYP-D4_kJ_per_mol": 26.7}, "rates": [{"celsius": 25, "barrier_by_ωB97M-V_kJ_per_mol": 35.6, "log10_of_the_rate_per_second_with_1_mol_per_L_of_etchant_with_its_parts_together": {"ωB97M-V": 6.6, "PBE0-D3(BJ)": 4.9, "r²SCAN-D4": 5.8, "LC-ωPBE-D3(BJ)": 5.1, "ωB97M-V in C-PCM": 6.6}}, {"celsius": 80, "barrier_by_ωB97M-V_kJ_per_mol": 47.1, "log10_of_the_rate_per_second_with_1_mol_per_L_of_etchant_with_its_parts_together": {"ωB97M-V": 5.9, "PBE0-D3(BJ)": 5.4, "r²SCAN-D4": 5.9, "LC-ωPBE-D3(BJ)": 4.7, "ωB97M-V in C-PCM": 5.9}}], "net_reaction": {"about": "That bond's reaction with the neutral reagent, between separate molecules in the continuum with no explicit water, each at 1 mol/L but for water, which is pure. Against eight measured equilibria, ωB97M-V's net reactions are 28 kJ/mol (109%) too favourable for the four in which HF replaces a borate's OH, and 6 (47%) off on average for the rest.", "smiles": "Br + [OH][Ge]([OH])([OH])[O][Ge]([OH])([OH])[OH] >> [OH][Ge]([OH])([OH])[Br] + [OH][Ge]([OH])([OH])[OH]", "free_energy_at_25_C_kJ_per_mol": {"ωB97M-V": -37.4, "PBE0-D3(BJ)": -44.1, "r²SCAN-D4": -39.9, "LC-ωPBE-D3(BJ)": -35.6, "CCSD(T)": -36.2, "ωB97M-V in C-PCM": -29.7}, "energy_without_thermal_terms_by_ωB97M-V_kJ_per_mol": -34.1}, "other_saddles_or_held_points": {"about": "These are the structures' own B3LYP-D4 energies, with no thermal terms, above the reactants' complex. None is on the paths above.", "list": [{"between": ["the products' complex", "intermediate 1"], "is_a_saddle": true, "energy_kJ_per_mol": 54.3, "changing_bonds_ang": ["O–Ge 2.08", "O–H 1.21", "O–H 1.21"]}, {"between": ["the reactants' complex", "intermediate 2"], "is_a_saddle": true, "energy_kJ_per_mol": 55.8, "changing_bonds_ang": ["O–H 1.22", "Ge–Br 2.60", "O–H 1.21", "O–H 1.62"]}]}, "starts_in_the_search": 10554, "series": ["Ge–OGe(OH)₃, with OH or F on the centre, in which what changes is the number of F groups on the centre", "Ge(OH)₃ bound to a bridge or a halogen, in which what changes is the group that leaves", "M(OH)₃–OM(OH)₃, in which what changes is the element M", "Ge(OH)₃–OGe(OH)₃ with each etchant"], "structures_ang": {"the separate cluster": ["O -1.713 0.677 0.645", "Ge -0.489 -0.357 1.429", "O 0.066 0.239 2.997", "O -1.063 -1.975 1.843", "O 0.837 -0.387 0.258", "Ge 0.955 0.186 -1.424", "O 2.352 1.255 -1.607", "O -0.570 0.955 -1.904", "O 1.410 -1.136 -2.508", "H -2.595 0.633 1.051", "H 0.411 1.146 2.950", "H -1.401 -2.460 1.071", "H 2.268 2.072 -1.087", "H -1.192 0.974 -1.143", "H 0.725 -1.821 -2.571"], "the reactants' complex": ["O 1.988 -0.260 -3.077", "Ge 1.156 0.190 -1.581", "O 1.604 1.852 -1.181", "O 1.772 -0.921 -0.345", "O -0.590 -0.008 -1.827", "Ge -2.016 0.053 -0.775", "O -1.593 -0.619 0.827", "O -2.666 1.673 -0.558", "O -3.338 -0.811 -1.566", "Br -0.403 3.710 0.724", "O -0.219 0.962 2.354", "O 2.130 0.137 2.112", "O -0.037 -2.800 0.439", "H 1.816 0.359 -3.807", "H 0.969 2.322 -0.591", "H 1.141 -1.653 -0.122", "H -1.074 -1.464 0.742", "H -2.010 2.312 -0.189", "H -3.100 -1.720 -1.814", "H 2.113 -0.237 1.191", "H -0.279 1.858 1.909", "H -0.777 0.323 1.784", "H 2.772 0.865 2.090", "H 0.789 0.643 2.278", "H -0.370 -3.429 -0.222", "H 0.223 -3.338 1.204"], "saddle 1": ["O -2.384 0.410 1.830", "Ge -0.635 0.180 1.934", "O 0.304 1.673 1.820", "O -0.404 -0.558 3.522", "O -0.177 -0.937 0.604", "Ge 1.462 -1.248 -0.087", "O 2.470 -0.994 1.355", "O 1.486 0.010 -1.359", "O 1.189 -2.909 -0.656", "Br 4.214 -1.772 -1.310", "O -2.045 -1.055 -1.155", "O -2.486 1.380 -0.890", "O 0.049 2.265 -0.844", "H -2.630 0.835 0.982", "H 0.265 2.030 0.897", "H 0.525 -0.785 3.695", "H 3.406 -1.110 1.113", "H 2.343 -0.011 -1.824", "H 1.992 -3.222 -1.111", "H -1.289 -1.122 -0.465", "H -1.675 -1.289 -2.025", "H -2.292 -0.025 -1.157", "H -1.595 1.820 -0.960", "H -3.093 1.852 -1.481", "H 0.624 1.519 -1.145", "H 0.377 3.064 -1.283"], "intermediate 1": ["O -0.729 1.808 1.700", "Ge -0.164 0.145 2.030", "O 1.252 0.179 3.100", "O -1.593 -0.543 2.812", "O 0.201 -0.763 0.565", "Ge 1.697 -0.724 -0.494", "O 2.824 -0.352 0.856", "O 1.086 0.646 -1.509", "O 1.448 -2.402 -1.057", "Br 3.899 -0.658 -2.124", "O -1.983 -1.563 -0.843", "O -1.459 0.638 -2.043", "O -2.371 2.356 -0.407", "H 0.000 2.449 1.662", "H 2.045 0.017 2.542", "H -1.531 -1.506 2.922", "H 3.734 -0.224 0.542", "H 1.701 0.847 -2.234", "H 2.137 -2.645 -1.698", "H -1.198 -1.442 -0.253", "H -1.807 -2.369 -1.352", "H -1.741 -0.273 -1.659", "H -1.868 1.351 -1.411", "H -0.454 0.676 -1.897", "H -1.834 2.171 0.405", "H -3.292 2.183 -0.156"], "saddle 2": ["O -2.241 -0.046 2.214", "Ge -0.500 0.122 1.930", "O 0.015 1.800 1.767", "O 0.229 -0.651 3.341", "O -0.105 -0.796 0.433", "Ge 1.638 -1.218 -0.223", "O 2.290 -0.749 1.387", "O 1.434 0.024 -1.515", "O 1.085 -2.891 -0.544", "Br 4.017 -1.756 -1.078", "O -1.929 -1.019 -1.128", "O -2.498 1.502 -1.367", "O 0.068 2.285 -0.895", "H -2.765 0.553 1.656", "H 0.052 2.073 0.812", "H 1.153 -0.869 3.109", "H 3.258 -0.806 1.425", "H 2.219 0.080 -2.084", "H 1.789 -3.412 -0.963", "H -1.012 -0.938 -0.332", "H -2.237 -0.061 -1.270", "H -2.667 -1.496 -0.714", "H -1.591 1.887 -1.262", "H -2.800 1.781 -2.244", "H 0.625 1.520 -1.190", "H 0.476 3.082 -1.266"], "intermediate 2": ["O -2.242 0.382 1.785", "Ge -0.485 0.245 1.793", "O 0.359 1.784 1.626", "O -0.064 -0.552 3.305", "O -0.050 -0.830 0.386", "Ge 1.761 -1.264 -0.227", "O 2.235 -0.849 1.455", "O 1.562 0.023 -1.475", "O 1.142 -2.899 -0.609", "Br 4.124 -1.780 -0.937", "O -1.916 -1.139 -1.303", "O -2.602 1.426 -0.758", "O 0.009 2.230 -1.037", "H -2.539 0.812 0.945", "H 0.281 2.110 0.692", "H 0.861 -0.856 3.260", "H 3.197 -0.816 1.575", "H 2.353 0.119 -2.029", "H 1.828 -3.445 -1.026", "H -0.814 -0.998 -0.298", "H -2.340 -0.249 -1.227", "H -2.580 -1.773 -0.991", "H -1.722 1.837 -0.941", "H -3.271 2.022 -1.128", "H 0.580 1.466 -1.300", "H 0.331 2.996 -1.536"], "saddle 3": ["O -2.187 0.586 1.604", "Ge -0.503 0.116 1.825", "O 0.685 1.436 1.742", "O -0.256 -0.536 3.447", "O 0.014 -1.052 0.565", "Ge 2.155 -1.208 -0.422", "O 2.747 -0.310 0.987", "O 1.300 -0.236 -1.670", "O 1.741 -2.930 -0.228", "Br 4.238 -1.585 -1.532", "O -1.823 -1.317 -1.309", "O -2.308 1.377 -0.998", "O 0.297 2.184 -0.853", "H -2.350 0.910 0.679", "H 0.603 1.885 0.860", "H -0.864 -1.262 3.661", "H 2.125 0.391 1.293", "H 1.828 -0.164 -2.482", "H 0.913 -2.996 0.278", "H -0.696 -1.205 -0.136", "H -2.123 -0.377 -1.327", "H -2.593 -1.823 -1.008", "H -1.421 1.812 -1.055", "H -2.947 1.987 -1.396", "H 0.725 1.376 -1.228", "H 0.702 2.942 -1.299"], "the products' complex": ["O -2.128 2.167 1.996", "Ge -1.220 1.414 0.673", "O -1.402 -0.332 0.977", "O -1.890 1.903 -0.886", "O 0.500 1.881 0.688", "Ge 1.748 -1.509 -0.157", "O 1.062 -1.410 1.482", "O 1.677 0.062 -0.989", "O 0.972 -2.741 -1.159", "Br 3.945 -2.169 0.101", "O -1.569 -1.725 -1.360", "O 1.837 0.920 2.816", "O -0.492 0.383 -2.691", "H -1.930 3.112 2.098", "H -1.565 -0.845 0.141", "H -1.424 1.441 -1.629", "H 0.128 -1.073 1.421", "H 1.363 0.784 -0.381", "H 0.015 -2.510 -1.284", "H -2.368 -2.168 -1.683", "H -1.351 -1.018 -2.014", "H 0.957 1.631 1.540", "H 1.394 0.974 3.677", "H 1.666 0.006 2.496", "H 0.380 0.267 -2.245", "H -0.307 0.556 -3.626"]}, "run_times": ["search by a learned potential (OrbMol-v2) plus a model of solvation (26 atoms): 531 s on 32 vCPUs (Intel Xeon).", "convergence of saddles, with the descents to their ends, by B3LYP-D4 in C-PCM water, in PySCF, 5 runs (26 atoms): 630 to 1,561 s each on 16 vCPUs (AMD EPYC, Intel Xeon).", "relaxation of the lowest candidates by B3LYP-D4 in C-PCM water, in PySCF, 4 runs (26 atoms): 572 to 778 s each on 16 vCPUs (AMD EPYC).", "vibrations by B3LYP-D4 in C-PCM water, in PySCF, 7 runs (26 atoms): 709 to 1,103 s each on 32 vCPUs (AMD EPYC).", "def2-TZVPD single points in PySCF, in four functionals in SMD water, and in ωB97M-V also in C-PCM and a vacuum, 8 runs (26 atoms): 691 to 865 s each on 8 vCPUs (AMD EPYC, Intel Xeon).", "search by a learned potential (OrbMol-v2) plus a model of solvation, 2 runs (11 to 15 atoms): 130 to 230 s each on 16 vCPUs (AMD EPYC).", "relaxation of the lowest candidates by B3LYP-D4 in C-PCM water, in PySCF (15 atoms): 366 s on 8 vCPUs (Intel Xeon).", "vibrations by B3LYP-D4 in C-PCM water, in PySCF (15 atoms): 256 s on 16 vCPUs (AMD EPYC).", "relaxation of the lowest candidates by B3LYP-D4 in C-PCM water, in PySCF, 4 runs (2 to 11 atoms): 16 to 141 s each on 4 vCPUs (AMD EPYC, Intel Xeon).", "vibrations by B3LYP-D4 in C-PCM water, in PySCF, 4 runs (2 to 11 atoms): 7 to 268 s each on 4 vCPUs (AMD EPYC, Intel Xeon).", "search by a learned potential (OrbMol-v2) plus a model of solvation, 3 runs (2 to 9 atoms): 18 to 198 s each on 4 vCPUs (AMD EPYC, Intel Xeon).", "def2-TZVPD single points in PySCF, in four functionals in SMD water, and in ωB97M-V also in C-PCM and a vacuum, 5 runs (2 to 15 atoms): 16 to 336 s each on 4 vCPUs (AMD EPYC, Intel Xeon)."]}